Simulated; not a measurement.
{"step": "Ni(dmap)2* + H* → Ni(dmap)* + Hdmap*", "covered_by": "H*, 4 in the cell, or 2.6 a nm²", "abbreviations": {"Hdmap": "1-dimethylamino-2-propanol, C5H13NO", "dmap": "1-dimethylamino-2-propoxide, C5H12NO"}, "face": "NiSi(111)", "about": "Part of a network of reactions for the thermal atomic layer deposition of NiSi on itself. The slab was cut from the crystal at rev-vdW-DF2's lattice (a = 5.156, b = 3.364, c = 5.600 Å), and is 8.2 Å thick, with its lowest 57% of atoms held and Ni and Si outermost. In rev-vdW-DF2 it had the lowest surface energy, by only 1 to 3%, of 39 endings of 9 low-index faces that aren't polar, each in its smallest cell, at chemical potentials midway between those of the film's equilibria with its two neighbouring solids. In rev-vdW-DF2's tests of this slab with Cl, CO and an adatom, a finer k-mesh than the energies' moved an energy of adsorption by up to 0.01 eV (0.8%), a wider cell (where the site was the same) by 0.009 eV (0.7%), and more held layers by 0.03 eV (2.3%), where the percentages are of those energies' mean size.", "method": "Plane-wave PAW DFT in our DFT code. rev-vdW-DF2 made the structures and vibrations, from starts that learned potentials proposed, and r²SCAN+rVV10, optB88-vdW and RPBE are single points on those structures. optB88-vdW is close kin to rev-vdW-DF2, so their agreement shows little. RPBE has no dispersion, so it binds large fragments too weakly, to the slab and to each other. A star marks what is adsorbed. Energies are electronic, with no zero-point energy unless they say so. PET-MAD ran with D3 dispersion. The slab is Ni56Si64, with its lowest 68 atoms held, in a cell of 1.54 nm² by 27.5 Å, with a dipole correction. Its k-mesh is 2×2 shifted for structures and 3×3 shifted for energies, which are extrapolated from a Gaussian smearing of 0.2 eV. Each energy had a search for lower electronic states. rev-vdW-DF2's also tested for a magnet, and the other methods have spin only where it found one. In a bond or a structure the slab's atoms are marked (s) and the layer's (l), and z is from the slab's highest atom under the layer alone. Atoms count as bonded within 1.22 times the sum of their covalent radii plus 0.1 Å, and hollows of different stacking aren't told apart. Wavenumbers are with the slab held still, so by the reduced mass the stretch of a bond to one of its atoms is too low, by up to about half where that atom is much the lighter. The layer is held still too, so the stretch of a heavy atom's bond to one of its light atoms can be several times too low. The layer's copies are spectators, and whatever the equation names is added to them. Every structure has that same count, which stay whole on the slab but are arranged anew, and its energy is taken against the layer alone, as its own search arranged it, which needn't be the lowest way. What is added can squeeze the spectators into the rest of a small cell, which can cost more than on a wide face at this coverage. Only a metal atom that is added, bare or in a complex, may bond to spectators, and not if one of its ligands is their like. Any other bond to one counts as another species, and so as another step. Whether such a layer would form, or last at a process's temperature, isn't tested here. Each reactant and product is at its lowest found, in a cell of its own with the whole layer. But Ni(dmap)2* was sought by landing the free molecule, so a lower form may lie behind a barrier. A path may pass through such a form, and the values still count from the given one.", "the_layer_alone_in_rev-vdW-DF2": {"copies_by_their_bonds": {"H to 1 Si": 4}}, "search": "The learned potential PET-MAD began 64 scans, tried tops in 96 further arrangements of the spectators, and refined the lowest. A further search put DFT's top on the clean face among the spectators. Another search began from a low pose of Ni(dmap)2* that DFT had relaxed. DFT tried only the lowest few paths, and a lower one may exist. Moves between sites, of the spectators too, are taken to be faster than the step.", "known_errors": ["Against 15 barriers of small molecules on Ru, Rh, Ir and NiAl, derived from measurements (three are those of functionals that match molecular beams, one of them RPBE), the mean absolute error was 0.41 eV (46% of the mean size) in rev-vdW-DF2, 0.50 (55%) in r²SCAN+rVV10, 0.35 (39%) in optB88-vdW and 0.16 (18%) in RPBE. On average rev-vdW-DF2 put the 7 from the gas 0.56 eV (77%) too low, the 5 splittings on the surface 0.29 eV (31%) too low and the 3 recombinations 0.28 eV (22%) too high. In rev-vdW-DF2, 29 differences between them of over 0.2 eV (0.87 on average) were 58% off, and 86% had the right sign. So rev-vdW-DF2 missed our pass mark (0.2 eV and 25%, with differences under 50% off and 85% right in sign). RPBE met it. Trends between faces are barely tested. No measured case had a halogen, a precursor or a large ligand, or was on Mo or a silicide.", "In all 26 whole reactions that were checked against tabulated enthalpies (of metal halides, carbonyls and RuO₄), all four methods put the way from the gaseous precursor to the film too far uphill, by a mean 1.6 to 1.9 eV a molecule (47% to 57% of the mean size). Their spread doesn't show this error, and how it's shared among the steps is unknown.", "That check is of clean faces. Among spectators only two values were checked, water's binding among O on Ru and CO's barrier to burning among O on Rh (with 0.44 of a layer, against the measured 0.5), and the mean absolute error was 0.18 eV (20% of the mean size) in rev-vdW-DF2, 0.33 (37%) in r²SCAN+rVV10, 0.18 (21%) in optB88-vdW and 0.27 (30%) in RPBE. These are too few for a pass.", "A lower arrangement may exist. A fragment that is no step's reactant has seldom had such a start.", "Of 161 random states and tops on covered faces, a search twice as long from another seed found one lower by over 0.1 eV for 29 (18%), by 1.12 eV at most, and only a higher one for 25. It found one for 1 of the 2 that had none.", "In 14 random cases with no spin in the narrower cells, VASP's r²SCAN+rVV10 gave the saddles' heights over their two ends within 0.008 eV of this program's on average (1.0% of their mean size), and 0.04 eV at worst."], "outcome": "The top is a saddle that was converged on DFT's forces, with a negative curvature along its mode. DFT relaxations from its two sides gave the structures before and after it. Those could stop at 0.05 eV/Å, so either may be a shelf and no true minimum.", "top_above_the_reactants_eV": {"covered": {"rev-vdW-DF2": 2.44, "r²SCAN+rVV10": 2.61, "optB88-vdW": 2.44, "RPBE": 2.63, "range": "0.19 eV, 8% of their mean size (0.17 eV without RPBE)"}}, "rates": {"about": "By transition-state theory, at kT/h over the highest in free energy of the top and the two sides, with no tunnelling, diffusion or count of equivalent paths. Where two fragments meet, a constant is per site, and is to be multiplied by both coverages. The adsorbate's atoms vibrate harmonically on a rigid slab, with imaginary modes and those under 50 cm⁻¹ raised to that, which understates the entropy of what is loosely bound. They leave out the layer's own vibrations and the entropy of its arrangements. The products apart have no energy here, so no rise to them is counted.", "°C": [200, 300, 400], "forward": {"rev-vdW-DF2_zero_point_change_to_the_top_eV": -0.1, "rev-vdW-DF2_prefactor_over_the_top_at_300_°C_per_s": "7.2e+12", "log10_rate_constant_per_s": {"rev-vdW-DF2": [-12.1, -7.7, -4.6], "r²SCAN+rVV10": [-14.0, -9.2, -5.9], "optB88-vdW": [-12.1, -7.7, -4.6], "RPBE": [-14.2, -9.4, -6.1], "range": [2.1, 1.7, 1.5], "range_without_RPBE": [1.9, 1.5, 1.3]}}}, "in_rev-vdW-DF2": {"apart": {"Ni(dmap)2*": "Ni to 2 Ni and 3 Si; O to 1 Si (×2)", "H*": "H to 1 Si"}, "along_the_path": {"before": {"eV_against_the_top_on_the_structures_mesh": -0.15, "parting_Ni1–O8_Å": 1.83, "forming_O8–H40_Å": 2.37, "bonded": "Ni to 1 Si; O to 1 Si; H to 1 Ni and 1 Si"}, "top": {"eV_against_the_top_on_the_structures_mesh": 0.0, "parting_Ni1–O8_Å": 1.88, "forming_O8–H40_Å": 1.57, "bonded": "Ni to 1 Si; O to 1 Si; H to 1 Si"}, "after": {"eV_against_the_top_on_the_structures_mesh": -1.22, "parting_Ni1–O8_Å": 4.27, "forming_O8–H40_Å": 0.98, "bonded": "Ni to 1 Ni and 3 Si; O to 1 Si"}}, "at_the_top": {"bonds_to_the_slab_Å": {"Ni1–Si(s)": [2.26], "O27–Si(s)": [1.75], "H40–Si(s)": [1.75]}, "own_bonds_Å": {"C2–C6": 1.53, "Ni1–O8": 1.88, "C6–O8": 1.43, "C6–C9": 1.54, "C9–N12": 1.47, "N12–C13": 1.46, "N12–C17": 1.46, "C21–C25": 1.52, "Ni1–O27": 1.91, "C25–O27": 1.46, "C25–C28": 1.52, "Ni1–N31": 2.14, "C28–N31": 1.48, "N31–C32": 1.48, "N31–C36": 1.48}, "bader_charge_e": -0.79, "bader_charges_e": {"Ni1": 0.51, "C2": 0.03, "C6": 0.48, "O8": -0.99, "C9": 0.31, "N12": -0.94, "C13": 0.32, "C17": 0.32, "C21": 0.02, "C25": 0.43, "O27": -1.28, "C28": 0.3, "N31": -0.93, "C32": 0.31, "C36": 0.3}, "work_function_eV": {"the_layer_alone": 4.91, "with_it": 3.67}, "wavenumbers_cm-1": "691i 46 57 66 71 75 80 90 113 130 139 141 151 164 172 196 202 216 228 251 262 269 277 290 295 297 336 349 356 384 403 410 427 443 451 457 518 537 553 598 698 795 832 834 843 877 901 907 908 939 984 1006 1010 1023 1025 1026 1064 1077 1079 1084 1101 1122 1145 1156 1164 1171 1235 1236 1245 1266 1291 1299 1314 1334 1345 1345 1355 1364 1380 1385 1404 1407 1420 1422 1423 1425 1428 1431 1434 1436 1438 1443 1448 1453 1455 1460 2766 2783 2812 2822 2881 2891 2892 2900 2909 2935 2938 2964 2982 2984 3000 3000 3000 3017 3020 3020 3028 3034 3045 3076", "to_the_nearest_spectators_Å": ["H14–H(l) 2.06", "H7–H(l) 2.22", "H26–H(l) 2.32"], "structure_Å": "Ni1 0.00 0.00 1.63; C2 0.70 3.46 3.78; H3 1.54 4.06 4.14; H4 -0.05 4.14 3.34; H5 0.24 2.96 4.64; C6 1.14 2.44 2.73; H7 1.57 2.99 1.87; O8 -0.04 1.77 2.27; C9 2.27 1.50 3.19; H10 2.30 1.42 4.30; H11 2.06 0.49 2.79; N12 3.59 1.89 2.67; C13 4.59 0.89 3.04; H14 4.30 -0.10 2.64; H15 4.71 0.81 4.14; H16 5.56 1.16 2.60; C17 4.03 3.20 3.14; H18 4.10 3.25 4.25; H19 3.34 3.99 2.80; H20 5.02 3.42 2.71; C21 1.19 -2.97 3.23; H22 1.88 -3.58 2.63; H23 1.71 -2.02 3.45; H24 0.98 -3.50 4.17; C25 -0.09 -2.74 2.45; H26 -0.43 -3.71 2.04; O27 0.19 -1.87 1.30; C28 -1.28 -2.10 3.15; H29 -1.48 -2.60 4.12; H30 -2.16 -2.24 2.51; N31 -1.10 -0.64 3.34; C32 -0.39 -0.33 4.60; H33 -0.98 -0.69 5.47; H34 0.60 -0.79 4.62; H35 -0.27 0.76 4.67; C36 -2.41 0.04 3.37; H37 -2.23 1.13 3.37; H38 -2.98 -0.22 2.47; H39 -2.98 -0.25 4.26; H40 -0.35 2.69 1.04; Si(s) 0.99 0.44 -0.35; Si(s) 0.34 -2.51 -0.31; Si(s) -0.92 3.76 -0.22; H(l) 3.23 -1.39 1.45; H(l) 2.04 5.11 1.38; H(l) -2.60 -4.27 1.43"}}, "notes": ["Some of the clean face's values are from a cell of another width."], "doubts": ["Some of these results are doubtful; see the notes after them."], "notes_on_the_results": {"doubts": ["In rev-vdW-DF2 1 of 6 starts of Ni(dmap)2* on the clean face didn't stay as they were. The lowest of those became Ni(dmap)* + dmap*, 0.53 eV above the given state, which may be short-lived.", "On the clean face, past the top the new bond has formed, but the products are still joined. DFT didn't follow the rest of the way, so the barrier may be too low."]}, "run_times": ["a search for a fragment's layers with the learned potential PET-MAD (157 atoms): 5,716 s on 16 vCPUs (Intel Xeon).", "anneals by molecular dynamics, and relaxations with a learned potential, and not DFT (124 atoms): 100 s on one shared H100.", "relaxations with a learned potential, and not DFT (124 atoms): 1 s on one shared H100.", "rev-vdW-DF2 relaxation of a slab in our DFT code, 4 runs (124 atoms): 77 to 171 s each on 16 vCPUs (AMD EPYC, Intel Xeon).", "rev-vdW-DF2 single point on a slab in our DFT code, with a search for lower electronic states, 3 runs (124 atoms): 57 to 465 s each on 16 vCPUs (AMD EPYC, Intel Xeon).", "a search for a fragment's poses with the learned potential PET-MAD (159 atoms): 4,550 s on 16 vCPUs (Intel Xeon).", "a search for a step's saddles with the learned potential PET-MAD, 5 runs (160 to 164 atoms): 797 to 10,763 s each on 16 vCPUs (AMD EPYC, Intel Xeon).", "a search for a fragment's poses among spectators with the learned potential PET-MAD (163 atoms): 1,862 s on 16 vCPUs (Intel Xeon).", "rev-vdW-DF2 search for a saddle and its ends in our DFT code, with the learned potential PET-MAD choosing the steps, 2 runs (164 atoms): 1,421 to 4,361 s each on 16 vCPUs (AMD EPYC, Intel Xeon).", "r²SCAN+rVV10 single point on a slab in our DFT code, with a search for lower electronic states, 2 runs (124 to 164 atoms): 301 to 380 s each on 16 vCPUs (AMD EPYC, Intel Xeon).", "optB88-vdW single point on a slab in our DFT code, with a search for lower electronic states, 2 runs (124 to 164 atoms): 85 to 107 s each on 16 vCPUs (AMD EPYC).", "RPBE single point on a slab in our DFT code, with a search for lower electronic states, 2 runs (124 to 164 atoms): 80 to 105 s each on 16 vCPUs (AMD EPYC, Intel Xeon).", "a run of our DFT code that needed more memory (164 atoms): 620 s on 16 vCPUs (AMD EPYC).", "rev-vdW-DF2 single point on a slab in our DFT code, with a search for lower electronic states (164 atoms): 363 s on 32 vCPUs (AMD EPYC).", "rev-vdW-DF2 force constants of an adsorbate by finite differences in our DFT code, 7 runs (164 atoms): 1,087 to 3,290 s each on 16 vCPUs (AMD EPYC, Intel Xeon)."]}